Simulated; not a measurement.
{"formula": "Ca5Mn8O13", "space_group": "R3m", "property": "refractive index and optical absorption", "method": {"name": "r²SCAN+U by independent particles, moved to HSE06's gap, without excitons, local fields, phonons or spin–orbit coupling", "program": "dft", "known_error": "We have no test on magnets, and in our tests on 54 other crystals with direct gaps over 1.2 eV, it missed the refractive index measured below the gap by 3% on average."}, "notes": ["In a magnet one shift for all transitions is crude, and those within an ion's own shell, which colour many such crystals, are missing.", "The onsets share the error of HSE06's gap. In our tests on eight chalcogenides of divalent manganese, HSE06 missed the measured gap by 0.3 eV on average, and was about 1 eV too narrow in the one oxide.", "The remaining notes are on the crystal's structure and ground state.", "In our tests on oxides of divalent Mn or Ni, the gap in r²SCAN with a U was mostly too narrow, by up to 1.8 eV.", "r²SCAN+U can choose the wrong magnetic order, or give one to a crystal that really has none."], "caution": "The crystal's structure or ground state is in some doubt; see the notes after the results.", "values": {"refractive_index_at_long_wavelengths": 1.98, "electronic_permittivity": 3.92, "refractive_index_at_589_nm": 2.03, "refractive_index_at_589_nm_by_polarisation": {"across c": 2.03, "along c": 2.01}, "birefringence_at_long_wavelengths": 0.015, "birefringence_at_589_nm": 0.019, "abbe_number": 29, "onset_of_direct_absorption_at_1_per_μm_eV": 3.9, "onset_above_band_gap_eV": 0.78, "onset_of_direct_absorption_at_10_per_μm_eV": 4.91, "direct_absorption_at_589_nm_per_μm": 0, "efficiency_of_an_ideal_solar_cell_0.5_μm_thick_by_direct_absorption_percent": 0.7}, "structure": {"cell": {"a": 3.256, "c": 101.618}, "sites": [["Ca", "3a", 0, 0, 0], ["Ca", "3a", 0, 0, 0.0764], ["Ca", "3a", 0, 0, 0.1564], ["Ca", "3a", 0, 0, 0.4618], ["Ca", "3a", 0, 0, 0.8509], ["Mn", "3a", 0, 0, 0.2345], ["Mn", "3a", 0, 0, 0.3073], ["Mn", "3a", 0, 0, 0.3836], ["Mn", "3a", 0, 0, 0.5436], ["Mn", "3a", 0, 0, 0.6164], ["Mn", "3a", 0, 0, 0.6927], ["Mn", "3a", 0, 0, 0.7691], ["Mn", "3a", 0, 0, 0.9254], ["O", "3a", 0, 0, 0.0382], ["O", "3a", 0, 0, 0.1148], ["O", "3a", 0, 0, 0.1979], ["O", "3a", 0, 0, 0.2709], ["O", "3a", 0, 0, 0.347], ["O", "3a", 0, 0, 0.4234], ["O", "3a", 0, 0, 0.5036], ["O", "3a", 0, 0, 0.58], ["O", "3a", 0, 0, 0.653], ["O", "3a", 0, 0, 0.7293], ["O", "3a", 0, 0, 0.8091], ["O", "3a", 0, 0, 0.8891], ["O", "3a", 0, 0, 0.9618]], "relaxed_in": "r²SCAN+U (U = 1.7 eV on Mn)", "starting_structure": "a calculated one from the Materials Project"}, "ground_state": {"method": "r²SCAN+U", "program": "dft", "energy_above_hull_meV_per_atom": 24, "magnetic_order": "ferrimagnetic", "kind_of_order_is_decided_in_this_method": false}, "notes_on_the_results": {"notes": ["Every transition is moved up by 0.82 eV, which makes the least direct gap 3.12 eV, as in HSE06. That is also its band gap.", "The transition across r²SCAN+U's least direct gap, at Γ, is forbidden or nearly so: its Kane energy 2|p|²/m is under 0.01 eV. The first transition at that point whose mean Kane energy is 1 eV or more lies 1.64 eV higher.", "Direct absorption that is under 1 per μm, but can still matter in a thick piece, begins at the least direct gap of 3.12 eV.", "The polarisations' onsets lie close together: their spread, from where one reaches 1 per μm to where all do, is 0.01 eV.", "Up to 10 eV, the mean ε₂, smoothed by 0.1 eV, has a peak of 6.1 at 6.9 eV.", "Sunlight (AM1.5G) offers 1.3 mA/cm² above the band gap of 3.12 eV, of which a film 500 nm thick on a mirror, with no reflection at its front, absorbs 0.3. With only the radiative loss of a perfect absorber with that gap, a film's efficiency would be 0.7%.", "The remaining notes are on the crystal's structure and ground state.", "The magnetic order is undecided, since the lowest states are too close to rank with confidence. Its opposed Mn moments are equal, as in an antiferromagnet, and it counts as ferrimagnetic only because no symmetry relates their sites."]}, "run_times": {"this_property": ["HSE06 single point with band energies (26 atoms, 49 k-points, bands at 5 k-points, spin-polarised): 2.9 min on 16 vCPUs (AMD EPYC).", "r²SCAN+U single point with independent-particle optics (26 atoms, 338 k-points, 169-point k-mesh for the optics, 260 bands, k·p interpolation between the k-points, spin-polarised): 2.9 min on 16 vCPUs (AMD EPYC).", "r²SCAN+U single point with independent-particle optics (26 atoms, 338 k-points, 1 k-point for the optics, 101 empty bands, spin-polarised): 5.4 min on 16 vCPUs (AMD EPYC).", "Together these used 3.0 vCPU-hours."]}}